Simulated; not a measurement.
{"step": "SiH4* → SiH3* + H*", "covered_by": "acac*, 4 in the cell, or 2.5 a nm²", "abbreviations": {"acac": "acetylacetonate, C5H7O2"}, "face": "Ru(0001)", "about": "Part of a network of reactions for the thermal atomic layer deposition of Ru on itself. The slab was cut from the crystal at rev-vdW-DF2's lattice (a = 2.711, c = 4.276 Å), and is 6.4 Å thick, with its lowest 50% of atoms held. In rev-vdW-DF2's tests of this slab with Cl, CO and an adatom, a finer k-mesh than the energies' moved an energy of adsorption by up to 0.01 eV (0.5%), a wider cell (where the site was the same) by 0.01 eV (0.6%), and more held layers by 0.07 eV (3.3%), where the percentages are of those energies' mean size.", "method": "Plane-wave PAW DFT in our DFT code. rev-vdW-DF2 made the structures and vibrations, from starts that learned potentials proposed, and r²SCAN+rVV10, optB88-vdW and RPBE are single points on those structures. optB88-vdW is close kin to rev-vdW-DF2, so their agreement shows little. RPBE has no dispersion, so it binds large fragments too weakly, to the slab and to each other. A star marks what is adsorbed. Energies are electronic, with no zero-point energy unless they say so. PET-MAD ran with D3 dispersion. The slab is Ru100, with its lowest 50 atoms held, in a cell of 1.59 nm² by 25 Å, with a dipole correction. Its k-mesh is 2×2 shifted for structures and 3×3 shifted for energies, which are extrapolated from a Gaussian smearing of 0.2 eV. Each energy had a search for lower electronic states. rev-vdW-DF2's also tested for a magnet, and the other methods have spin only where it found one. In a bond or a structure the slab's atoms are marked (s) and the layer's (l), and z is from the slab's highest atom under the layer alone. Atoms count as bonded within 1.22 times the sum of their covalent radii plus 0.1 Å, and hollows of different stacking aren't told apart. Wavenumbers are with the slab held still, so by the reduced mass the stretch of a bond to one of its atoms is too low, by up to about half where that atom is much the lighter. The layer is held still too, so the stretch of a heavy atom's bond to one of its light atoms can be several times too low. The layer's copies are spectators, and whatever the equation names is added to them. Every structure has that same count, which stay whole on the slab but are arranged anew, and its energy is taken against the layer alone, as its own search arranged it, which needn't be the lowest way. What is added can squeeze the spectators into the rest of a small cell, which can cost more than on a wide face at this coverage. Only a metal atom that is added, bare or in a complex, may bond to spectators, and not if one of its ligands is their like. Any other bond to one counts as another species, and so as another step. Whether such a layer would form, or last at a process's temperature, isn't tested here. Each reactant and product is at its lowest found, in a cell of its own with the whole layer. But SiH4* was sought by landing the free molecule, so a lower form may lie behind a barrier. A path may pass through such a form, and the values still count from the given one.", "the_layer_alone_in_rev-vdW-DF2": {"copies_by_their_bonds": {"C to 1 Ru (×2); O to 1 Ru (×2)": 2, "C to 1 Ru (×3); O to 1 Ru; O to 2 Ru": 1, "C to 1 Ru; H to 1 Ru (×2); O to 1 Ru (×2)": 1}}, "search": "The learned potential PET-MAD began 18 scans and 40 guesses with the bonds half made, tried tops in 32 further arrangements of the spectators, and refined the lowest. DFT tried 3 of its lowest paths, and a lower one may exist. Moves between sites, of the spectators too, are taken to be faster than the step.", "known_errors": ["Against 15 barriers of small molecules on Ru, Rh, Ir and NiAl, derived from measurements (three are those of functionals that match molecular beams, one of them RPBE), the mean absolute error was 0.41 eV (46% of the mean size) in rev-vdW-DF2, 0.50 (55%) in r²SCAN+rVV10, 0.35 (39%) in optB88-vdW and 0.16 (18%) in RPBE. On average rev-vdW-DF2 put the 7 from the gas 0.56 eV (77%) too low, the 5 splittings on the surface 0.29 eV (31%) too low and the 3 recombinations 0.28 eV (22%) too high. In rev-vdW-DF2, 29 differences between them of over 0.2 eV (0.87 on average) were 58% off, and 86% had the right sign. So rev-vdW-DF2 missed our pass mark (0.2 eV and 25%, with differences under 50% off and 85% right in sign). RPBE met it. Trends between faces are barely tested. No measured case had a halogen, a precursor or a large ligand, or was on Mo or a silicide.", "That check is of clean faces. Among spectators only two values were checked, water's binding among O on Ru and CO's barrier to burning among O on Rh (with 0.44 of a layer, against the measured 0.5), and the mean absolute error was 0.18 eV (20% of the mean size) in rev-vdW-DF2, 0.33 (37%) in r²SCAN+rVV10, 0.18 (21%) in optB88-vdW and 0.27 (30%) in RPBE. These are too few for a pass.", "A lower arrangement may exist. A fragment that is no step's reactant has seldom had such a start.", "Of 161 random states and tops on covered faces, a search twice as long from another seed found one lower by over 0.1 eV for 29 (18%), by 1.12 eV at most, and only a higher one for 25. It found one for 1 of the 2 that had none.", "In 14 random cases with no spin in the narrower cells, VASP's r²SCAN+rVV10 gave the saddles' heights over their two ends within 0.008 eV of this program's on average (1.0% of their mean size), and 0.04 eV at worst."], "outcome": "The top is a saddle that was converged on DFT's forces, with a negative curvature along its mode. DFT relaxations from its two sides gave the structures before and after it. Those could stop at 0.05 eV/Å, so either may be a shelf and no true minimum.", "top_above_the_free_molecule_eV": {"covered": {"rev-vdW-DF2": -2.17, "r²SCAN+rVV10": -2.71, "optB88-vdW": -2.14, "RPBE": -1.54, "range": "1.17 eV, 55% of their mean size (0.57 eV without RPBE)", "signs": "agree"}}, "top_above_the_products_eV": {"covered": {"rev-vdW-DF2": 0.66, "r²SCAN+rVV10": 0.44, "optB88-vdW": 0.52, "RPBE": 0.35, "range": "0.31 eV, 63% of their mean size (0.22 eV without RPBE)"}}, "entrance": "PET-MAD pressed the molecule through the layer onto the slab and lifted it off in several ways, and DFT relaxed only the highest point of the lowest one or two, with the height of its centre held and springs that keep its bonds from stretching far, which can raise it. A point whose layer then moved by over 0.8 Å is passed over, so the easiest way in may be lower. It lay 6.2 Å from the slab, and at 0.21 eV against the free molecule in rev-vdW-DF2. It was still 1.3 Å above the layer there, so that energy probably comes from bending the molecule or rearranging the layer, which weren't told apart. It may be a real cost of getting ready to bind, or may be the search's. The layer moved by up to 0.8 Å in that relaxation, so a point further in may lie higher.", "rates": {"about": "By transition-state theory, at kT/h over the highest in free energy of the top and the two sides, with no tunnelling, diffusion or count of equivalent paths. Where two fragments meet, a constant is per site, and is to be multiplied by both coverages. The adsorbate's atoms vibrate harmonically on a rigid slab, with imaginary modes and those under 50 cm⁻¹ raised to that, which understates the entropy of what is loosely bound. They leave out the layer's own vibrations and the entropy of its arrangements. The reactants apart have no energy here, so no rise to them is counted.", "°C": [200, 300, 400], "backward": {"rev-vdW-DF2_zero_point_change_to_the_top_eV": -0.01, "rev-vdW-DF2_prefactor_over_the_top_at_300_°C_per_s": "1.5e+13", "log10_rate_constant_per_s": {"rev-vdW-DF2": [6.2, 7.5, 8.4], "r²SCAN+rVV10": [8.5, 9.4, 10.0], "optB88-vdW": [7.7, 8.7, 9.4], "RPBE": [9.5, 10.2, 10.7], "range": [3.3, 2.7, 2.3], "range_without_RPBE": [2.3, 1.9, 1.6]}}}, "in_rev-vdW-DF2": {"apart": {"H*": "H to 3 Ru", "SiH3*": "Si to 3 Ru; H to 1 Ru (×2)"}, "along_the_path": {"before": {"eV_against_the_top_on_the_structures_mesh": -0.02, "parting_Si1–H2_Å": 1.84, "bonded": "Si to 3 Ru; H to 1 Ru (×3)"}, "top": {"eV_against_the_top_on_the_structures_mesh": 0.0, "parting_Si1–H2_Å": 2.19, "bonded": "Si to 3 Ru; H to 1 Ru (×3)"}, "after": {"eV_against_the_top_on_the_structures_mesh": -0.08, "parting_Si1–H2_Å": 2.81, "bonded": "Si to 3 Ru; H to 2 Ru; H to 1 Ru (×2)"}}, "at_the_top": {"bonds_to_the_slab_Å": {"Si1–Ru(s)": [2.31, 2.37, 2.39], "H2–Ru(s)": [1.64], "H3–Ru(s)": [1.69], "H5–Ru(s)": [1.7]}, "own_bonds_Å": {"Si1–H3": 1.78, "Si1–H4": 1.5, "Si1–H5": 1.8}, "bader_charge_e": 0.18, "bader_charges_e": {"Si1": 1.67, "H2": -0.15, "H3": -0.34, "H4": -0.64, "H5": -0.36}, "work_function_eV": {"the_layer_alone": 3.63, "with_it": 3.43}, "wavenumbers_cm-1": "241i 206 228 329 374 393 411 595 623 865 914 1714 1741 1872 2110", "to_the_nearest_spectators_Å": ["H3–O(l) 2.44", "H5–C(l) 2.64", "Si1–H(l) 3.19"], "structure_Å": "Si1 0.00 0.00 1.61; H2 -1.98 -0.92 1.47; H3 1.57 -0.83 1.58; H4 -0.06 -0.04 3.11; H5 -0.04 1.80 1.60; Ru(s) 1.46 -0.74 -0.10; Ru(s) 0.03 1.68 -0.09; Ru(s) -1.42 -0.74 -0.06; O(l) 3.97 -0.73 2.02; C(l) 1.03 3.69 3.11; H(l) -2.08 2.06 2.88"}}, "notes": ["In rev-vdW-DF2 the minimum just before the top lies 1.96 eV below the lowest state that the reactant's own search found, so no energy or rate is taken from that state.", "Some of the clean face's values are from a cell of another width."], "run_times": ["a search for a fragment's layers with the learned potential PET-MAD (226 atoms): 8,138 s on 16 vCPUs (AMD EPYC).", "anneals by molecular dynamics, and relaxations with a learned potential, and not DFT (156 atoms): 108 s on one shared H100.", "relaxations with a learned potential, and not DFT (156 atoms): 3 s on one shared H100.", "rev-vdW-DF2 relaxation of a slab in our DFT code, 4 runs (156 atoms): 301 to 1,219 s each on 16 vCPUs (AMD EPYC).", "a run of our DFT code that needed more memory (156 atoms): 382 s on 16 vCPUs (AMD EPYC).", "rev-vdW-DF2 single point on a slab in our DFT code, with a search for lower electronic states (156 atoms): 546 s on 32 vCPUs (AMD EPYC).", "a search for a fragment's poses with the learned potential PET-MAD (105 atoms): 197 s on 16 vCPUs (AMD EPYC).", "a search for a fragment's poses among spectators with the learned potential PET-MAD (161 atoms): 2,058 s on 16 vCPUs (Intel Xeon).", "a search for a step's saddles with the learned potential PET-MAD (161 atoms): 1,550 s on 16 vCPUs (Intel Xeon).", "rev-vdW-DF2 search for a saddle and its ends in our DFT code, with the learned potential PET-MAD choosing the steps, 3 runs (161 atoms): 889 to 2,284 s each on 16 vCPUs (AMD EPYC, Intel Xeon).", "rev-vdW-DF2 single point on a slab in our DFT code, with a search for lower electronic states, 3 runs (156 to 161 atoms): 96 to 4,297 s each on 16 vCPUs (AMD EPYC, Intel Xeon).", "r²SCAN+rVV10 single point on a slab in our DFT code, with a search for lower electronic states, 2 runs (156 to 161 atoms): 575 to 681 s each on 16 vCPUs (AMD EPYC, Intel Xeon).", "optB88-vdW single point on a slab in our DFT code, with a search for lower electronic states, 2 runs (156 to 161 atoms): 174 to 254 s each on 16 vCPUs (AMD EPYC, Intel Xeon).", "RPBE single point on a slab in our DFT code, with a search for lower electronic states, 2 runs (156 to 161 atoms): 114 to 143 s each on 16 vCPUs (AMD EPYC).", "rev-vdW-DF2 force constants of an adsorbate by finite differences in our DFT code (161 atoms): 990 s on 16 vCPUs (AMD EPYC)."]}